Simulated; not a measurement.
{"formula": "LaYMg2", "space_group": "P4/mmm", "property": "Bader charges", "method": {"name": "r²SCAN, with Bader's analysis of the density", "program": "our DFT code", "known_error": "In our tests on over 100 crystals, our DFT code's and VASP's mean charges of an element differed by 0.01 e in the median, and by about 0.3 e at most, in perchlorates, where our DFT code's match a calculation with all the electrons."}, "notes": ["A Bader charge is not an oxidation state: in a salt it's usually smaller, and in an alloy it also counts how the atoms share the space.", "Our own script averages the atoms' charges, and gives any maximum of the density on a bond between two like atoms of a non-metal or metalloid to those atoms.", "Electrons between the atoms, as in an electride, count as an atom's unless the density has a maximum there."], "caution": "The crystal's structure or ground state is in some doubt; see the notes after the results.", "values": {"mean_charges_e": {"La": 0.65, "Y": 0.93, "Mg": -0.79}, "mean_basin_volumes_Å3": {"La": 32.5, "Y": 24.6, "Mg": 30.5}}, "structure": {"cell": {"a": 3.853, "c": 7.962}, "sites": [["La", "1a", 0, 0, 0], ["Y", "1b", 0, 0, 0.5], ["Mg", "2h", 0.5, 0.5, 0.2682]], "relaxed_in": "r²SCAN", "starting_structure": "a calculated one from the Alexandria database"}, "ground_state": {"method": "r²SCAN", "program": "our DFT code", "energy_above_hull_meV_per_atom": 11, "magnetic_order": "ferrimagnetic", "kind_of_order_is_decided_in_this_method": false}, "notes_on_the_results": {"notes": ["The remaining notes are on the crystal's structure and ground state.", "Another structure of this formula, one from the Materials Project in space group Fm-3m, lies 8 meV per atom below the crystal.", "The magnetic order is undecided, since the lowest states are too close to rank with confidence. DFT often gives a metal weak moments that the real one lacks, so this one's may not be real."]}, "run_times": {"this_property": ["Our DFT code, r²SCAN single point with Bader charges (4 atoms, 1,728 k-points, spin-polarised): 1.7 min on 4 vCPUs (Intel Xeon)."]}}